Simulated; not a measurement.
{"film": "amorphous Ge₂As₃Se₅", "guest": "Nb", "method": "Plane-wave PAW DFT in our DFT code, at Γ, in fixed periodic cells with one added atom of the guest. Many starts were proposed by a learned potential, and r²SCAN found every structure here, with a cutoff of 330 eV, coarse grids and a held total spin. Energies are single points at those structures, with a free spin and the program's search for lower electronic states, in r²SCAN, r²SCAN+rVV10 and PBEsol at 570 eV, and in HSE06 and DD-PBE0 at 510 eV. (The cutoffs are smooth, and the program's warnings quote their upper ends, 10% higher.) Another method may prefer another site, spin or path than r²SCAN's. DD-PBE0 is PBE0 with 1/ε∞ of exact exchange, here 0.14. A full shell with a wide gap was tested for a magnetic state only in r²SCAN. There is no spin–orbit coupling, and no thermal or zero-point term. A cell's highest filled and lowest empty Kohn–Sham levels are given where they lie at the guest, shifted for its images, which can put them outside the gap.", "cells": "The film is modelled by 6 periodic cells, with no surface, which were chosen from 10 for a low energy and a wide gap. First a learned NEP potential quenched them from the melt at a median rate of about 0.5 K/ps under 0.3 GPa, and the learned PET-MAD-S 1.6 annealed those. r²SCAN, in an earlier build of our DFT code, then aged each by keeping whichever of over 100 local disturbances lowered it, and r²SCAN+rVV10 relaxed it to zero stress. This record uses 2 of them.", "check_against_measurements": "We found no measured energy of solution or charge level to check these against. In As₂Se₃, cells with Cu, Ag or Au are stablest at −1 at mid-gap, while tracers of all three drift as about +1 in the real glass. In HSE06, +1 lies under 0.1 eV higher (4% of the gap or less). The guest's Bader charge is nearly the same at both, so the glass holds the two further electrons. Ten ions' bonds in silica, two silicate glasses and As₂Se₃ were a mean of 3.7% from those in X-ray absorption, and mostly too long, which missed our mark of 3%. The measured ions have compensating charges nearby, which these lack, and six are in a glass of another composition.", "known_errors": "Cells scatter by a median 0.14 eV, and in 10 trials another seed's first search moved the stablest energy by a mean of 0.15 eV (each about 6% of a typical one), and at worst by 0.65 eV. In cells four times as large, 9 energies at charge +1 moved by a mean of 0.02 eV (about 1%), 16 at +2 by 0.10 eV (2%), and 10 at higher charges by 0.25 eV (5%), and at worst by 0.53 eV. About a tenth of charged sites have a potential that is centred away from the guest, and can be further off. VASP's r²SCAN, at the same structures, differed from 21 energies of solution by a mean of 0.04 eV (1.5%). A search twice as hard found a site over 0.1 eV lower for 16 of 81 charges, and ended that much higher for 3. Real films have rarer and deeper sites, and other defects, than a few small cells do, and their density may differ.", "film_alone": {"atoms_in_a_cell": {"As": 30, "Ge": 20, "Se": 50}, "density_g_per_cm3": 4.48, "r²SCAN_permittivity_at_Γ_as_a_median_of_three_cells": {"static": 9.21, "optical": 6.99}, "gap_at_Γ_eV": {"r²SCAN": 1.32, "r²SCAN+rVV10": 1.31, "PBEsol": 1.06, "HSE06": 1.78, "DD-PBE0": 1.85}, "flaws_summed_over_these_cells": {"As with 4 bonds": 1, "Ge with 3 bonds": 2, "Ge with 2 bonds": 2, "Se with 3 bonds": 3, "Se with 1 bonds": 2}}, "definitions": "An energy of solution is that of moving one atom from its own crystal (bcc Nb, relaxed in each semilocal method on a dense mesh), or from the vacuum, to the lowest site found in a cell. Any electrons go to or from the middle of that method's gap. A real contact sets another Fermi level, and each eV higher adds the charge × 1 eV, so a negative energy needn't mean that the metal dissolves. A charge is the whole cell's, and needn't be the guest's oxidation state. Its images are corrected by Kumagai and Oba's scheme. Charges from 0 to +5 were tried. A learned potential relaxed over 100 starts in a cell, in its voids and its bonds, and at each charge r²SCAN relaxed the lowest few and some others. The guest replaces no atom, so a slow reaction with the film could end lower. A charge has values only if r²SCAN leaves no loose electron, hole or spin in the film in at least half of the cells, though the film's own bonds may take up or give a pair of electrons. A level under 0 or over the gap lies in a band. Two of the film's atoms count as bonded up to 0.33 Å over their covalent radii's sum, unless both are Si, Ge, B or P and they share two or more N, O or C neighbours. A bond is listed as broken or made only if their distance also changes by over 0.5 Å, and a metal's contacts with metals, Si or Ge aren't listed.", "stablest_charge_at_mid-gap": {"r²SCAN": "0", "r²SCAN+rVV10": "0", "PBEsol": "0", "HSE06": "0", "DD-PBE0": "0"}, "its_mean_energy_of_solution_eV": {"from_its_crystal": {"r²SCAN": -1.2, "r²SCAN+rVV10": -1.26, "PBEsol": -1.06}, "from_the_free_atom": {"r²SCAN": -7.62, "r²SCAN+rVV10": -8.02, "PBEsol": -8.76, "HSE06": -7.19, "DD-PBE0": -7.48}}, "references'_moments_μB": {"the_free_atom": 5.0}, "mean_charge_levels_over_the_valence_edge_eV": {"r²SCAN": {"+5/+3": -0.67, "+3/+2": -0.28, "+2/+1": -0.16, "+1/0": 0.2}, "r²SCAN+rVV10": {"+5/+3": -0.68, "+3/+2": -0.28, "+2/+1": -0.17, "+1/0": 0.19}, "PBEsol": {"+5/+3": -0.67, "+3/+1": -0.23, "+1/0": 0.33}, "HSE06": {"+5/+3": -0.34, "+3/+2": -0.07, "+2/+1": 0.04, "+1/0": 0.59}, "DD-PBE0": {"+5/+3": -0.36, "+3/+2": 0.06, "+2/+1": 0.09, "+1/0": 0.6}}, "methods_agree_on": {"the_stablest_charge": true, "the_sign_from_its_crystal": true, "the_sign_from_the_free_atom": true}, "by_charge": {"0": {"mean_from_its_crystal_eV": {"r²SCAN": -1.2, "r²SCAN+rVV10": -1.26, "PBEsol": -1.06}, "mean_from_the_free_atom_eV": {"r²SCAN": -7.62, "r²SCAN+rVV10": -8.02, "PBEsol": -8.76, "HSE06": -7.19, "DD-PBE0": -7.48}, "r²SCAN_lowest_sites": {"cell 1": {"from_its_crystal_eV": -0.9, "film's_bonds_changed": {"broken": {"As–Se": 1, "Ge–Se": 3}, "made": {"As–Ge": 1}}, "neighbours_Å": "Se 2.44, Se 2.55, Se 2.60, Se 2.68, Se 2.69, Ge 2.74", "guest's_Bader_charge_e": 1.68, "cell's_moment_μB": 1.0, "atoms_within_3.6_Å_of_the_guest_xyz": "Se 0.32 -1.49 1.91; Se 0.09 -1.45 -2.10; Se 2.59 -0.11 -0.16; Se -1.23 1.78 1.57; Se -2.66 -0.15 -0.30; Ge 0.83 2.45 -0.91; Ge -1.68 -0.33 2.96; Ge -2.25 -1.37 -2.23"}, "cell 2": {"from_its_crystal_eV": -1.5, "film's_bonds_changed": {"broken": {"As–Se": 3, "As–As": 2, "Ge–Se": 1, "Se–Se": 1}, "made": {"As–Se": 4, "As–As": 1}}, "neighbours_Å": "Se 2.54, Se 2.61, As 2.66, As 2.67, Se 2.69, Se 2.77, Se 2.83", "guest's_Bader_charge_e": 1.51, "cell's_moment_μB": 1.0, "guest's_Hirshfeld_moment_μB": 0.8, "highest_filled_level": {"over_the_film's_valence_edge_eV": 0.14, "share_on_the_guest": 0.53}, "atoms_within_3.6_Å_of_the_guest_xyz": "Se 1.05 2.31 0.22; Se 1.63 -1.01 -1.77; As -0.18 0.18 2.65; As -2.39 -0.90 0.78; Se -1.35 1.21 -1.98; Se 1.51 -1.28 1.93; Se -1.09 -2.60 -0.16; Ge -0.16 -0.53 -3.17; As 0.46 2.89 -2.01"}}}, "+1": {"mean_from_its_crystal_eV": {"r²SCAN": -0.74, "r²SCAN+rVV10": -0.8, "PBEsol": -0.85}, "mean_from_the_free_atom_eV": {"r²SCAN": -7.16, "r²SCAN+rVV10": -7.56, "PBEsol": -8.56, "HSE06": -6.89, "DD-PBE0": -7.15}, "r²SCAN_lowest_sites": {"cell 1": {"from_its_crystal_eV": -0.51, "charge_correction_in_that_eV": 0.14, "film's_bonds_changed": {"broken": {"As–Se": 1, "As–As": 1}}, "neighbours_Å": "Se 2.52, Se 2.57, As 2.65, Se 2.65, As 2.70, As 2.76, Se 2.79", "guest's_Bader_charge_e": 1.54, "cell's_moment_μB": 0, "lowest_empty_level": {"over_the_film's_valence_edge_eV": 0.54, "share_on_the_guest": 0.35}, "atoms_within_3.6_Å_of_the_guest_xyz": "Se 0.83 -2.37 0.19; Se -1.32 2.19 0.24; As 2.27 0.37 -1.30; Se -0.78 -0.56 -2.48; As 0.94 2.36 0.90; As -2.54 -0.66 -0.85; Se -0.91 -0.39 2.61; Ge -0.36 -2.70 2.19"}, "cell 2": {"from_its_crystal_eV": -0.97, "charge_correction_in_that_eV": 0.12, "film's_bonds_changed": {"broken": {"As–Se": 3, "As–As": 2, "Ge–Se": 1, "Se–Se": 1}, "made": {"As–Se": 4, "As–As": 1}}, "neighbours_Å": "Se 2.52, Se 2.60, As 2.64, As 2.68, Se 2.70, Se 2.70, Se 2.76", "guest's_Bader_charge_e": 1.64, "cell's_moment_μB": 0, "lowest_empty_level": {"over_the_film's_valence_edge_eV": 0.16, "share_on_the_guest": 0.55}, "atoms_within_3.6_Å_of_the_guest_xyz": "Se 0.99 2.30 0.22; Se 1.59 -0.97 -1.81; As -0.07 0.21 2.64; As -2.43 -0.78 0.82; Se 1.58 -1.25 1.79; Se -1.42 1.09 -2.02; Se -1.20 -2.47 -0.26; Ge -0.18 -0.58 -3.27; As 0.41 2.76 -2.06"}}}, "+2": {"mean_from_its_crystal_eV": {"r²SCAN": 0.08, "r²SCAN+rVV10": 0.02, "PBEsol": -0.05}, "mean_from_the_free_atom_eV": {"r²SCAN": -6.34, "r²SCAN+rVV10": -6.74, "PBEsol": -7.76, "HSE06": -6.04, "DD-PBE0": -6.33}, "r²SCAN_lowest_sites": {"cell 1": {"from_its_crystal_eV": 0.17, "charge_correction_in_that_eV": 0.57, "film's_bonds_changed": {"broken": {"As–Se": 1, "Ge–Se": 1}, "made": {"As–Se": 1}}, "neighbours_Å": "Se 2.54, Ge 2.58, Se 2.67, Ge 2.69, Se 2.71, Se 2.74, Se 2.77", "guest's_Bader_charge_e": 1.45, "cell's_moment_μB": 1.0, "guest's_Hirshfeld_moment_μB": 0.72, "highest_filled_level": {"over_the_film's_valence_edge_eV": -0.37, "share_on_the_guest": 0.41}, "lowest_empty_level": {"over_the_film's_valence_edge_eV": 0.43, "share_on_the_guest": 0.47}, "atoms_within_3.6_Å_of_the_guest_xyz": "Se -2.38 -0.05 0.89; Ge -1.03 -1.78 -1.55; Se -0.40 2.39 -1.12; Ge 0.65 -1.40 2.20; Se -0.06 1.12 2.47; Se 2.68 0.38 0.36; Se 1.14 -0.87 -2.37; Ge 1.85 2.23 1.58; Ge 1.16 1.48 -2.76"}, "cell 2": {"from_its_crystal_eV": -0.01, "charge_correction_in_that_eV": 0.38, "film's_bonds_changed": {"broken": {"As–Se": 3, "As–As": 2, "Ge–Se": 1, "Se–Se": 1}, "made": {"As–Se": 4, "As–As": 1}}, "neighbours_Å": "Se 2.51, Se 2.60, As 2.65, Se 2.69, As 2.69, Se 2.70, Se 2.77", "guest's_Bader_charge_e": 1.65, "cell's_moment_μB": 1.0, "guest's_Hirshfeld_moment_μB": 0.02, "atoms_within_3.6_Å_of_the_guest_xyz": "Se 0.99 2.30 0.21; Se 1.59 -0.98 -1.80; As -0.07 0.20 2.64; Se 1.57 -1.26 1.79; As -2.44 -0.81 0.81; Se -1.43 1.07 -2.02; Se -1.19 -2.48 -0.27; Ge -0.18 -0.60 -3.27; As 0.39 2.74 -2.07"}}}, "+3": {"mean_from_its_crystal_eV": {"r²SCAN": 1.02, "r²SCAN+rVV10": 0.96, "PBEsol": 0.67}, "mean_from_the_free_atom_eV": {"r²SCAN": -5.4, "r²SCAN+rVV10": -5.8, "PBEsol": -7.03, "HSE06": -5.08, "DD-PBE0": -5.46}, "r²SCAN_lowest_sites": {"cell 1": {"from_its_crystal_eV": 0.89, "charge_correction_in_that_eV": 1.23, "film's_bonds_changed": {"broken": {"As–Se": 1, "Ge–Se": 2}, "made": {"As–Se": 1, "Ge–Se": 1}}, "neighbours_Å": "Se 2.54, Se 2.54, Ge 2.62, Ge 2.67, Se 2.72, Se 2.75, Se 2.79", "guest's_Bader_charge_e": 1.57, "cell's_moment_μB": 0, "lowest_empty_level": {"over_the_film's_valence_edge_eV": -0.08, "share_on_the_guest": 0.46}, "atoms_within_3.6_Å_of_the_guest_xyz": "Se -2.39 0.17 0.86; Se 0.76 -0.65 -2.34; Ge 0.75 -1.13 2.25; Ge -1.02 -2.40 -0.59; Se 2.67 0.43 0.31; Se 0.02 1.30 2.42; Se -0.36 2.56 -1.06; Ge 1.13 1.65 -2.75; Ge 1.97 2.35 1.52"}, "cell 2": {"from_its_crystal_eV": 1.15, "charge_correction_in_that_eV": 1.11, "film's_bonds_changed": {"broken": {"As–As": 1, "As–Se": 1, "Ge–Se": 4}, "made": {"As–Se": 2, "As–Ge": 1, "Ge–Se": 2}}, "neighbours_Å": "Se 2.48, Se 2.48, Se 2.49, Se 2.54, Ge 2.71, As 2.81", "guest's_Bader_charge_e": 1.62, "cell's_moment_μB": 0, "lowest_empty_level": {"over_the_film's_valence_edge_eV": -0.13, "share_on_the_guest": 0.28}, "atoms_within_3.6_Å_of_the_guest_xyz": "Se 2.41 0.32 -0.48; Se -1.39 -1.85 -0.88; Se -0.78 1.65 -1.69; Se -0.92 0.21 2.36; Ge 1.86 -1.97 0.05; As 0.37 2.78 0.09; As -3.17 -1.28 0.59"}}}, "+4": {"mean_from_its_crystal_eV": {"r²SCAN": 2.5, "r²SCAN+rVV10": 2.44, "PBEsol": 2.11}, "mean_from_the_free_atom_eV": {"r²SCAN": -3.92, "r²SCAN+rVV10": -4.32, "PBEsol": -5.6, "HSE06": -3.69, "DD-PBE0": -3.99}, "r²SCAN_lowest_sites": {"cell 1": {"from_its_crystal_eV": 2.31, "charge_correction_in_that_eV": 2.0, "film's_bonds_changed": {"broken": {"As–Se": 1, "Ge–Se": 1}, "made": {"As–Se": 1, "Ge–Se": 2}}, "neighbours_Å": "Se 2.58, Se 2.65, Se 2.70, Ge 2.73, Se 2.74, Se 2.76, Se 2.82", "guest's_Bader_charge_e": 1.55, "cell's_moment_μB": 1.0, "guest's_Hirshfeld_moment_μB": 0.8, "lowest_empty_level": {"over_the_film's_valence_edge_eV": -0.33, "share_on_the_guest": 0.43}, "atoms_within_3.6_Å_of_the_guest_xyz": "Se 2.21 0.63 1.17; Se -1.13 0.71 2.29; Se 0.38 -0.87 -2.53; Ge 1.14 2.33 -0.86; Se 0.92 -2.50 0.65; Se -2.48 -1.16 0.33; Se -1.78 1.77 -1.29; Ge 2.29 -1.46 2.28"}, "cell 2": {"from_its_crystal_eV": 2.69, "charge_correction_in_that_eV": 1.94, "film's_bonds_changed": {"broken": {"As–As": 1, "As–Se": 1, "Ge–Se": 3}, "made": {"As–Se": 2, "As–Ge": 1, "Ge–Se": 2}}, "neighbours_Å": "Se 2.46, Se 2.50, Se 2.53, Se 2.53, Ge 2.67, As 2.80", "guest's_Bader_charge_e": 1.61, "cell's_moment_μB": 1.0, "guest's_Hirshfeld_moment_μB": 0.02, "atoms_within_3.6_Å_of_the_guest_xyz": "Se -1.39 -1.88 -0.78; Se 2.42 0.39 -0.50; Se -0.87 0.29 2.35; Se -0.80 1.54 -1.84; Ge 1.89 -1.89 0.02; As 0.33 2.78 -0.08; As -3.17 -1.21 0.67"}}}, "+5": {"mean_from_its_crystal_eV": {"r²SCAN": 3.69, "r²SCAN+rVV10": 3.63, "PBEsol": 3.07}, "mean_from_the_free_atom_eV": {"r²SCAN": -2.73, "r²SCAN+rVV10": -3.13, "PBEsol": -4.63, "HSE06": -2.62, "DD-PBE0": -2.9}, "r²SCAN_lowest_sites": {"cell 1": {"from_its_crystal_eV": 3.77, "charge_correction_in_that_eV": 3.09, "film's_bonds_changed": {"broken": {"As–Se": 1, "Ge–Se": 2}, "made": {"As–Se": 1, "Ge–Se": 3}}, "neighbours_Å": "Se 2.55, Se 2.58, Se 2.60, Se 2.74, Ge 2.77, Se 2.79, Se 2.83", "guest's_Bader_charge_e": 1.67, "cell's_moment_μB": 0, "lowest_empty_level": {"over_the_film's_valence_edge_eV": -0.77, "share_on_the_guest": 0.44}, "atoms_within_3.6_Å_of_the_guest_xyz": "Se 2.20 0.60 1.13; Se 0.54 -2.43 0.68; Se -1.08 0.68 2.27; Se 0.37 -0.91 -2.56; Ge 1.23 2.24 -1.07; Se -2.54 -1.11 0.27; Se -1.76 1.72 -1.39; Ge 2.12 -1.52 2.18; Ge -1.71 -1.75 2.60"}, "cell 2": {"from_its_crystal_eV": 3.6, "charge_correction_in_that_eV": 2.57, "film's_bonds_changed": {"broken": {"As–As": 1, "As–Se": 2, "Ge–Se": 1}, "made": {"As–Ge": 1, "As–Se": 1, "Ge–Se": 1}}, "neighbours_Å": "Se 2.45, Se 2.54, Se 2.62, As 2.64, As 2.67, Se 2.75, Ge 2.97", "guest's_Bader_charge_e": 1.57, "cell's_moment_μB": 0, "lowest_empty_level": {"over_the_film's_valence_edge_eV": -0.62, "share_on_the_guest": 0.44}, "atoms_within_3.6_Å_of_the_guest_xyz": "Se -1.88 -1.56 -0.08; Se 1.44 -0.91 1.89; Se 1.03 -1.59 -1.81; As -1.35 2.26 -0.09; As 0.59 0.71 -2.51; Se 0.21 2.13 1.72; Ge -2.81 0.48 0.84; Se -1.81 0.68 -2.79"}}}}, "doubts": ["Some of these results are doubtful; see the notes after them."], "notes_on_the_results": {"doubts": ["No lower charge than the stablest was tried.", "At charge 0 in cell 1, in r²SCAN, r²SCAN+rVV10, PBEsol, HSE06 and DD-PBE0, a hole lies in the film, or in a new bond between its anions.", "At charge 0 in cell 1, the program questions the state or energy in r²SCAN, r²SCAN+rVV10 and PBEsol (unconfirmed_state).", "At charge 0 in cell 2, the guest binds to or undoes a flaw of the cell's own (Se with 1 bonds, Se with 3 bonds), which may hold some of the charge, and may be rarer in a real film.", "At charge +1 in cell 1, the guest binds to or undoes a flaw of the cell's own (As with 4 bonds, Se with 1 bonds), which may hold some of the charge, and may be rarer in a real film.", "At charge +1 in cell 2, the guest binds to or undoes a flaw of the cell's own (Se with 1 bonds, Se with 3 bonds), which may hold some of the charge, and may be rarer in a real film.", "At charge +2 in cell 1, the guest binds to or undoes a flaw of the cell's own (Ge with 3 bonds), which may hold some of the charge, and may be rarer in a real film.", "At charge +2 in cell 2, in r²SCAN, r²SCAN+rVV10, PBEsol, HSE06 and DD-PBE0, a hole lies in the film, or in a new bond between its anions.", "At charge +2 in cell 2, the program questions the state or energy in HSE06 and DD-PBE0 (gap_may_close).", "At charge +2 in cell 2, the guest binds to or undoes a flaw of the cell's own (Se with 1 bonds, Se with 3 bonds), which may hold some of the charge, and may be rarer in a real film.", "At charge +3 in cell 1, the guest binds to or undoes a flaw of the cell's own (Ge with 3 bonds), which may hold some of the charge, and may be rarer in a real film.", "At charge +3 in cell 2, the guest binds to or undoes a flaw of the cell's own (Ge with 3 bonds, Se with 1 bonds), which may hold some of the charge, and may be rarer in a real film.", "At charge +4 in cell 1, the guest binds to or undoes a flaw of the cell's own (Ge with 2 bonds, Ge with 3 bonds, Se with 3 bonds), which may hold some of the charge, and may be rarer in a real film.", "At charge +4 in cell 2, in r²SCAN, r²SCAN+rVV10, PBEsol, HSE06 and DD-PBE0, a hole lies in the film, or in a new bond between its anions.", "At charge +4 in cell 2, the guest binds to or undoes a flaw of the cell's own (Ge with 3 bonds, Se with 1 bonds), which may hold some of the charge, and may be rarer in a real film.", "At charge +5 in cell 1, the guest binds to or undoes a flaw of the cell's own (Ge with 2 bonds, Ge with 3 bonds, Se with 3 bonds), which may hold some of the charge, and may be rarer in a real film.", "At charge +5 in cell 2, the guest binds to or undoes a flaw of the cell's own (Ge with 3 bonds, Se with 1 bonds, Se with 3 bonds), which may hold some of the charge, and may be rarer in a real film."]}, "run_times": ["the guest's starting places, by geometry alone, 2 runs: 8 to 10 s each on 4 vCPUs (AMD EPYC 9755).", "relaxations with a learned potential, and not DFT, 24 runs (101 atoms): 3 to 23 s each on one shared H100.", "relaxations at each charge, in r²SCAN at the searches' cutoff, in our DFT code, 2 runs (101 atoms): 356 to 494 s each on one H100.", "single points in r²SCAN, then r²SCAN+rVV10, then PBEsol, with the search for lower states, in our DFT code, 14 runs (100 to 101 atoms): 223 to 1,918 s each on 8 vCPUs (AMD EPYC, AMD EPYC 9755, Intel Xeon).", "single points in HSE06, then DD-PBE0, with the search for lower states, in our DFT code, 2 runs (100 atoms): 1,172 to 3,849 s each on 16 vCPUs (AMD EPYC, Intel Xeon).", "relaxations at each charge, in r²SCAN at the searches' cutoff, in our DFT code, 2 runs (101 atoms): 2,028 to 7,551 s each on 4 vCPUs (AMD EPYC 9755).", "single points in HSE06, then DD-PBE0, with the search for lower states, in our DFT code, 12 runs (101 atoms): 42 to 102 s each on one H100.", "relaxations of the film with the guest taken out, in r²SCAN at the searches' cutoff, in our DFT code, 2 runs (100 atoms): 2,405 to 3,146 s each on 4 vCPUs (AMD EPYC 9755).", "single points in r²SCAN, with the search for lower states, in our DFT code, 2 runs (100 atoms): 283 to 1,040 s each on 8 vCPUs (AMD EPYC 9755).", "the free atom in r²SCAN, in our DFT code (1 atoms): 62 s on 8 vCPUs (AMD EPYC).", "the free atom in r²SCAN+rVV10, in our DFT code (1 atoms): 88 s on 8 vCPUs (AMD EPYC).", "the free atom in PBEsol, in our DFT code (1 atoms): 135 s on 8 vCPUs (AMD EPYC).", "the free atom in HSE06, in our DFT code (1 atoms): 79 s on 8 vCPUs (AMD EPYC).", "the free atom in DD-PBE0, in our DFT code (1 atoms): 107 s on 8 vCPUs (AMD EPYC 9755).", "the guest's own crystal, relaxed in r²SCAN, in our DFT code (1 atoms): 11 s on 8 vCPUs (AMD EPYC).", "the guest's own crystal, relaxed in r²SCAN+rVV10, in our DFT code (1 atoms): 13 s on 8 vCPUs (AMD EPYC).", "the guest's own crystal, relaxed in PBEsol, in our DFT code (1 atoms): 10 s on 8 vCPUs (AMD EPYC)."]}